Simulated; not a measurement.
{"subject": "A step of wet etching: the Si–H bond of Si(GeH₃)₂F–H, attacked in water by HF, with 3 further water molecules", "context": "The cluster is a free molecule that stands for one site of SiGe, with no lattice to hold it. The etchant is met in dilute HF. Clusters and etchants are crossed systematically, so this needn't be a workable etch, and one step's rate isn't a film's etch rate.", "cluster_smiles": "F[Si:1]([GeH3])([GeH3])[H:2]", "etchant_smiles": "[FH:3]", "numbered_atoms": "1 is the centre, 2 leaves it, and 3 or an atom like it attacks. Protons on N, O, S and halogens are free to move, so the names are of the starting forms.", "total_charge": 0, "method": {"search": "A learned potential (OrbMol-v2), with a correction for the solvent that we fitted to DFT, searched at random for the complexes, intermediates and saddles, with protons passing directly or by way of the other molecules. It kept only paths on which the named etchant breaks the named bond, though a water may bind the centre too, and which leave the cluster's other bonds whole. So an attack by another of the molecules, on another bond or on a capping group may be faster. Most of that search ran on a quicker network that we taught to copy the potential, which then refined the lowest. All structures are closed shells, so no path by way of radicals, or of the solid's own electrons and holes, was searched.", "structures_and_vibrations": "B3LYP-D4 in PySCF, in a C-PCM continuum of water with SMD's radii (but at least 2 Å for metals), then converged the lowest candidates, followed each saddle downhill to both its ends by relaxations in short steps, and gave the vibrations, by differences of its forces. Its basis is def2-SVP on H to F, and def2-TZVP on heavier atoms without the main groups' f functions, with diffuse functions on N, chalcogens and halogens. Every structure, vibration and energy here is from DFT or beyond. ", "energies": "Final energies are single points by PySCF, in the def2-TZVPD basis with density fitting, in SMD's continuum of water at 25 °C, with SMD18's radii for Br and I and at least 2 Å for each metal. Elements past Kr have def2's scalar-relativistic core potentials, and there is no other relativity, no spin–orbit coupling and no counterpoise correction. The second continuum is C-PCM, with 1.2 times the van der Waals radii (1.32 Å for H, and at least 2.4 Å for metals) and no surface tensions. The values in a vacuum are on the same structures. There most ions with two or more negative charges don't bind their last electrons, which only the basis holds in. CCSD(T) is a composite estimate of its basis limit in a vacuum, with ωB97M-V's solvation energy added: Hartree–Fock in quadruple zeta, MP2's correlation extrapolated from triple and quadruple zeta (both by PySCF), and Psi4's DLPNO-CCSD(T) less its local MP2 in triple zeta, with its normal cut-offs, but for a tight one on pairs and looser ones on triples. The bases are jun-cc-pV(n+d)Z for H, B to F and Al to Cl, cc-pwCVnZ for the d block, and aug-cc-pwCVnZ less its highest diffuse shell for the heavier p block, with core potentials from Cu on. The d block's outer cores and the heavier p block's d shells are correlated, and other cores are frozen. On 14 small reactions of ours, the local approximation was 0.014 eV (0.6% of their mean size) from canonical CCSD(T) on average, and at most 0.04 eV (3%), and bound every complex a little too weakly.", "charges_and_bond_orders": "Charges, Wiberg's bond orders (both in intrinsic atomic orbitals) and frontier levels are ωB97M-V's in SMD. Atoms are numbered by their lines in that point's own structure, and angles are in degrees.", "free_energies": "A free energy adds to each method's energy the zero-point and thermal terms of a rigid rotor and harmonic oscillator, with Grimme's free-rotor entropy for soft modes, at 1 mol/L. Each state is the lowest arrangement that was found for it, with no symmetry number or entropy of conformers, so values are for one bond. Changes of conformer and of hydrogen bonds, the moves of protons away from an intermediate's centre or within the reactants' and products' complexes, and a metal's uptake of water are all taken to be fast.", "barriers_and_rates": "The barrier is the largest rise in free energy along the path, from the separate reactants, their complex, or any intermediate that is reached before that rise's top. B3LYP-D4, with estimated thermal terms, judges which minima off the path are so reached. But where such a minimum seemed deep enough to raise the barrier, and its way in lay within about 30 kJ/mol of that top, ωB97M-V at 25 °C settles it for all methods. Every method's barrier is along the path that is lowest by ωB97M-V, which needn't be its own lowest. Rates are Eyring's, with no tunnelling or recrossing. The continuum is that of pure water at 25 °C at every temperature, which is a rough stand-in for a hot or concentrated bath, and its own entropy is counted in the energy. Bringing molecules together costs a gas's entropy here, so a barrier from the separate reactants probably grows too fast with temperature, by roughly 15 kJ/mol in 100 K, and these rates give no reliable activation energy."}, "known_errors": "These calculations missed their check against measurements, in every method. On 31 measured rates of molecules in water, ωB97M-V's barriers are 13 kJ/mol (17%) off on average, which is over a hundredfold in rate. It orders 49 of 53 clearly different pairs of molecules' rates rightly, but its differences are about as far off as the measured ones are large. Against 19 etch rates of Si, Ge and their compounds, each taken as one site's barrier, it's 27 kJ/mol (30%) off, and orders only 16 of 21 clear pairs rightly, so it doesn't predict selectivities. Its 22 activation energies are 30 kJ/mol (51%) too low on average. No molecule tested an oxidation, fluoride's attack on Si, or any bond of Si or Ge but Si–O, and nothing tested HfO₂, ZrO₂, a low-k film or any III–V compound but AlN. For Si–Si and Si–H bonds, ωB97M-V's barriers are 4 kJ/mol (5%) off on average against five etch rates of silicon, in baths with no oxidant. In our own tests, three new searches in place of the one, with an earlier and less thorough way of following them up, moved 102 barriers by 4 kJ/mol (6%) on average, 13 of them by over 10, and by at most 26. Converging and vibrating the structures again in a triple-zeta basis on every atom moved 21 smaller cases' barriers by 1.2 kJ/mol (1.4%) on average, and by at most 4. The forces leave out the grid's response. Adding it, on a finer grid, moved 34 structures' free energies by 0.3 kJ/mol on average (0.4% of a typical barrier), and by at most 3.", "separate_reactants": {"about": "The zero of every level is the cluster alone at 1 mol/L, and the etchant together with its waters at 1 mol/L, each in the continuum.", "cluster": {"centre": "Si2", "centre's_charge": 0.81, "centre's_neighbours": [{"atoms": "Si2–H5", "group": "H, which leaves", "length_ang": 1.486, "bond_order": 0.92, "charge": -0.15}, {"atoms": "Si2–F1", "group": "F", "length_ang": 1.648, "bond_order": 0.59, "charge": -0.6, "hydrogen_bonds_accepted": 0, "angle_from_the_leaving_atom": 105}, {"atoms": "Si2–Ge3", "group": "GeH₃", "length_ang": 2.392, "bond_order": 0.97, "charge": 0.21, "angle_from_the_leaving_atom": 111}, {"atoms": "Si2–Ge4", "group": "GeH₃", "length_ang": 2.393, "bond_order": 0.97, "charge": 0.21, "angle_from_the_leaving_atom": 111}], "highest_filled_eV": -9.451, "lowest_empty_eV": 0.925}, "etchant_with_its_waters": {"molecules": "HF + 3 H₂O", "highest_filled_eV": -11.694}}, "mechanism": "associative: the centre takes a new group, and the bond breaks afterwards", "lowest_path_found": [{"point": "the reactants' complex", "molecules": "Ge₂SiH₇F + HF + 3 H₂O", "free_energy_at_25_C_kJ_per_mol": {"ωB97M-V": 25.4, "PBE0-D3(BJ)": 27.7, "r²SCAN-D4": 24.5, "LC-ωPBE-D3(BJ)": 26.7, "ωB97M-V in C-PCM": 34.0}, "energy_without_thermal_terms_by_ωB97M-V_kJ_per_mol": -26.1, "centre": "Si2", "centre's_charge": 0.8, "centre's_neighbours": [{"atoms": "Si2–H5", "group": "H, which leaves", "length_ang": 1.481, "bond_order": 0.92, "charge": -0.14}, {"atoms": "Si2–F1", "group": "F", "length_ang": 1.659, "bond_order": 0.57, "charge": -0.61, "hydrogen_bonds_accepted": 0, "angle_from_the_leaving_atom": 103}, {"atoms": "Si2–Ge3", "group": "GeH₃", "length_ang": 2.396, "bond_order": 0.96, "charge": 0.21, "angle_from_the_leaving_atom": 114}, {"atoms": "Si2–Ge4", "group": "GeH₃", "length_ang": 2.396, "bond_order": 0.97, "charge": 0.2, "angle_from_the_leaving_atom": 114}]}, {"point": "saddle 1", "what": "Between the two ends of its descents, Si2–F6 forms and H16 moves from F6 to O9.", "unstable_mode_per_cm": "129i", "that_mode_mostly_changes": ["Si2–F6", "F6–H16", "O9–H16"], "free_energy_at_25_C_kJ_per_mol": {"ωB97M-V": 27.9, "PBE0-D3(BJ)": 30.8, "r²SCAN-D4": 28.4, "LC-ωPBE-D3(BJ)": 28.1, "ωB97M-V in C-PCM": 37.7}, "energy_without_thermal_terms_by_ωB97M-V_kJ_per_mol": -20.6, "centre": "Si2", "centre's_charge": 0.82, "centre's_neighbours": [{"atoms": "Si2–H5", "group": "H, which leaves", "length_ang": 1.479, "bond_order": 0.92, "charge": -0.15}, {"atoms": "Si2–F1", "group": "F", "length_ang": 1.684, "bond_order": 0.52, "charge": -0.64, "hydrogen_bonds_accepted": 0, "angle_from_the_leaving_atom": 100}, {"atoms": "Si2–Ge3", "group": "GeH₃", "length_ang": 2.391, "bond_order": 0.96, "charge": 0.21, "angle_from_the_leaving_atom": 115}, {"atoms": "Si2–Ge4", "group": "GeH₃", "length_ang": 2.387, "bond_order": 0.96, "charge": 0.22, "angle_from_the_leaving_atom": 115}, {"atoms": "Si2–F6", "group": "F", "length_ang": 2.364, "bond_order": 0.14, "charge": -0.63, "hydrogen_bonds_accepted": 1, "angle_from_the_leaving_atom": 77}], "other_changing_bonds": [{"atoms": "F6–H16", "length_ang": 1.201, "bond_order": 0.35}, {"atoms": "O9–H16", "length_ang": 1.15, "bond_order": 0.48}]}, {"point": "intermediate 1", "what": "an adduct", "molecules": "Ge₂SiH₇F₂⁻ + H₃O⁺ + 2 H₂O", "free_energy_at_25_C_kJ_per_mol": {"ωB97M-V": 25.0, "PBE0-D3(BJ)": 29.1, "r²SCAN-D4": 26.6, "LC-ωPBE-D3(BJ)": 26.3, "ωB97M-V in C-PCM": 42.5}, "energy_without_thermal_terms_by_ωB97M-V_kJ_per_mol": -29.5, "centre": "Si2", "centre's_charge": 0.88, "centre's_neighbours": [{"atoms": "Si2–H5", "group": "H, which leaves", "length_ang": 1.484, "bond_order": 0.91, "charge": -0.17}, {"atoms": "Si2–F1", "group": "F", "length_ang": 1.756, "bond_order": 0.43, "charge": -0.68, "hydrogen_bonds_accepted": 0, "angle_from_the_leaving_atom": 92}, {"atoms": "Si2–Ge3", "group": "GeH₃", "length_ang": 2.399, "bond_order": 0.94, "charge": 0.17, "angle_from_the_leaving_atom": 120}, {"atoms": "Si2–Ge4", "group": "GeH₃", "length_ang": 2.402, "bond_order": 0.94, "charge": 0.18, "angle_from_the_leaving_atom": 119}, {"atoms": "Si2–F6", "group": "F", "length_ang": 1.895, "bond_order": 0.33, "charge": -0.63, "hydrogen_bonds_accepted": 1, "angle_from_the_leaving_atom": 86}]}, {"point": "saddle 2", "what": "Between the two ends of its descents, Si2–H5 breaks and H22 moves from O9 to H5.", "unstable_mode_per_cm": "998i", "that_mode_mostly_changes": ["O9–H22", "H5–H22"], "free_energy_at_25_C_kJ_per_mol": {"ωB97M-V": 64.5, "PBE0-D3(BJ)": 58.6, "r²SCAN-D4": 46.0, "LC-ωPBE-D3(BJ)": 67.2, "ωB97M-V in C-PCM": 71.7}, "energy_without_thermal_terms_by_ωB97M-V_kJ_per_mol": 22.7, "centre": "Si2", "centre's_charge": 1.09, "centre's_neighbours": [{"atoms": "Si2–H5", "group": "H, which leaves", "length_ang": 1.787, "bond_order": 0.37, "charge": -0.28}, {"atoms": "Si2–F1", "group": "F", "length_ang": 1.697, "bond_order": 0.5, "charge": -0.64, "hydrogen_bonds_accepted": 0, "angle_from_the_leaving_atom": 176}, {"atoms": "Si2–Ge3", "group": "GeH₃", "length_ang": 2.392, "bond_order": 0.92, "charge": 0.17, "angle_from_the_leaving_atom": 86}, {"atoms": "Si2–Ge4", "group": "GeH₃", "length_ang": 2.39, "bond_order": 0.92, "charge": 0.19, "angle_from_the_leaving_atom": 81}, {"atoms": "Si2–F6", "group": "F", "length_ang": 1.666, "bond_order": 0.56, "charge": -0.59, "hydrogen_bonds_accepted": 1, "angle_from_the_leaving_atom": 85}], "other_changing_bonds": [{"atoms": "H5–H22", "length_ang": 1.024, "bond_order": 0.38}, {"atoms": "O9–H22", "length_ang": 1.213, "bond_order": 0.43}]}, {"point": "the products' complex", "molecules": "Ge₂SiH₆F₂ + H₂ + 3 H₂O", "free_energy_at_25_C_kJ_per_mol": {"ωB97M-V": -61.2, "PBE0-D3(BJ)": -41.8, "r²SCAN-D4": -55.1, "LC-ωPBE-D3(BJ)": -51.2, "ωB97M-V in C-PCM": -63.2}, "energy_without_thermal_terms_by_ωB97M-V_kJ_per_mol": -89.4, "centre": "Si2", "centre's_charge": 1.2, "centre's_neighbours": [{"atoms": "Si2–H5", "group": "H₂, which leaves", "length_ang": 3.365, "bond_order": 0, "charge": 0.01}, {"atoms": "Si2–F1", "group": "F", "length_ang": 1.648, "bond_order": 0.59, "charge": -0.6, "hydrogen_bonds_accepted": 0}, {"atoms": "Si2–Ge3", "group": "GeH₃", "length_ang": 2.393, "bond_order": 0.94, "charge": 0.2}, {"atoms": "Si2–Ge4", "group": "GeH₃", "length_ang": 2.392, "bond_order": 0.94, "charge": 0.2}, {"atoms": "Si2–F6", "group": "F", "length_ang": 1.642, "bond_order": 0.6, "charge": -0.57, "hydrogen_bonds_accepted": 1}], "imaginary_modes_counted_as_real_per_cm": ["10i"]}], "barrier": {"at_25_C_kJ_per_mol": {"ωB97M-V": 64.5, "PBE0-D3(BJ)": 58.6, "r²SCAN-D4": 46.0, "LC-ωPBE-D3(BJ)": 67.2, "ωB97M-V in C-PCM": 71.7}, "range_over_the_methods_kJ_per_mol": 25.7, "that_range_as_percent_of_ωB97M-V's_barrier": 40, "by_ωB97M-V_it_runs": "from the separate reactants to saddle 2", "its_parts_by_ωB97M-V_kJ_per_mol": {"energy_in_a_vacuum": 40.4, "the_continuum": -17.7, "zero_point_energy": -6.6, "thermal_enthalpy": 2.5, "minus_T_times_entropy": 45.9}, "the_same_rise_by_the_structures'_B3LYP-D4_kJ_per_mol": 76.8}, "rates": [{"celsius": 25, "barrier_by_ωB97M-V_kJ_per_mol": 64.5, "log10_of_the_rate_per_second_with_1_mol_per_L_of_etchant": {"ωB97M-V": 1.5, "PBE0-D3(BJ)": 2.5, "r²SCAN-D4": 4.7, "LC-ωPBE-D3(BJ)": 1.0, "ωB97M-V in C-PCM": 0.2}, "log10_of_the_dilute_rate_constant_from_the_separate_reactants_by_ωB97M-V_L_per_mol_s": 1.5}, {"celsius": 80, "barrier_by_ωB97M-V_kJ_per_mol": 73.6, "log10_of_the_rate_per_second_with_1_mol_per_L_of_etchant": {"ωB97M-V": 2.0, "PBE0-D3(BJ)": 2.9, "r²SCAN-D4": 4.7, "LC-ωPBE-D3(BJ)": 1.6, "ωB97M-V in C-PCM": 0.9}}], "net_reaction": {"about": "That bond's reaction with the neutral reagent, between separate molecules in the continuum with no explicit water, each at 1 mol/L but for water, which is pure. Against eight measured equilibria, ωB97M-V's net reactions are 28 kJ/mol (109%) too favourable for the four in which HF replaces a borate's OH, and 6 (47%) off on average for the rest. Against the NBS tables (Wagman et al., J. Phys. Chem. Ref. Data 11, Suppl. 2, 1982), ωB97M-V in SMD hydrates a lone HF 14 kJ/mol (43%) too weakly, and a water 4 kJ/mol (16%) too strongly, which by itself makes the side with HF too high.", "smiles": "F + F[SiH]([GeH3])[GeH3] >> F[Si](F)([GeH3])[GeH3] + [H][H]", "free_energy_at_25_C_kJ_per_mol": {"ωB97M-V": -106.2, "PBE0-D3(BJ)": -96.0, "r²SCAN-D4": -112.0, "LC-ωPBE-D3(BJ)": -99.8, "CCSD(T)": -103.9, "ωB97M-V in C-PCM": -108.9}, "energy_without_thermal_terms_by_ωB97M-V_kJ_per_mol": -102.1}, "starts_in_the_search": 9747, "series": ["Si–H, with F or GeH₃ on the centre, in which what changes is the number of GeH₃ groups on the centre", "MF–H with two M′H₃ groups, in which what changes is the elements M and M′", "Si(GeH₃)₂F–H with each etchant"], "structures_ang": {"the separate cluster": ["F -0.341 1.748 -1.459", "Si 0.264 0.346 -0.837", "Ge -1.561 -1.177 -0.564", "Ge 1.387 0.869 1.210", "H 1.224 -0.150 -1.858", "H -1.018 -2.527 -0.054", "H -2.564 -0.625 0.467", "H -2.293 -1.404 -1.901", "H 2.007 -0.420 1.783", "H 0.388 1.438 2.236", "H 2.507 1.903 0.978"], "the reactants' complex": ["F -3.723 -0.072 1.270", "Si -2.111 0.252 1.052", "Ge -0.972 -1.002 2.747", "Ge -1.646 -0.450 -1.192", "H -2.034 1.718 1.246", "F 0.548 1.136 0.824", "O 0.993 2.146 -1.738", "O 2.728 0.019 -2.031", "O 2.192 -0.563 0.509", "H 0.066 -1.948 2.113", "H -1.986 -1.861 3.533", "H -0.244 -0.077 3.741", "H -2.702 -1.494 -1.615", "H -0.256 -1.100 -1.302", "H -1.718 0.730 -2.185", "H 1.261 0.372 0.712", "H 0.726 1.897 -0.830", "H 2.438 -0.471 -0.459", "H 2.104 0.787 -2.058", "H 2.376 -0.617 -2.672", "H 1.772 -1.434 0.604", "H 0.188 2.030 -2.267"], "saddle 1": ["F -0.489 1.374 3.537", "Si -0.502 0.232 2.300", "Ge -1.254 1.561 0.460", "Ge 1.756 -0.543 2.321", "H -1.502 -0.715 2.841", "F -0.574 -1.460 0.651", "O 2.146 0.291 -1.884", "O -1.902 -0.292 -2.955", "O 0.101 -1.378 -1.599", "H -0.168 1.699 -0.626", "H -1.625 2.987 0.928", "H -2.506 0.948 -0.207", "H 1.826 -2.044 2.674", "H 2.429 -0.357 0.946", "H 2.610 0.222 3.361", "H -0.219 -1.404 -0.494", "H 1.804 1.175 -1.673", "H -2.373 0.273 -2.320", "H -0.656 -0.988 -2.131", "H 2.785 0.107 -1.176", "H 0.877 -0.750 -1.701", "H -2.564 -0.936 -3.253"], "intermediate 1": ["F 3.195 -0.183 1.405", "Si 1.649 0.622 1.187", "Ge 0.559 -1.012 2.565", "Ge 1.756 0.315 -1.193", "H 2.150 1.884 1.784", "F -0.003 1.528 0.983", "O -1.266 -2.025 -0.541", "O -2.156 1.458 -2.482", "O -1.943 0.423 -0.133", "H 0.658 -2.424 1.935", "H 1.234 -1.123 3.956", "H -0.945 -0.748 2.816", "H 1.393 -1.141 -1.591", "H 0.810 1.229 -2.008", "H 3.186 0.545 -1.742", "H -1.162 0.884 0.336", "H -1.120 -2.496 0.297", "H -0.390 -2.002 -0.963", "H -1.257 1.667 -2.790", "H -2.627 2.307 -2.488", "H -1.680 -0.558 -0.274", "H -2.042 0.851 -1.057"], "saddle 2": ["F -1.572 0.775 -2.705", "Si -0.357 0.635 -1.528", "Ge -0.907 -1.565 -0.766", "Ge 1.530 1.131 -2.909", "H 0.915 0.616 -0.273", "F -1.002 1.887 -0.640", "O 0.986 -1.996 2.586", "O -1.709 1.541 2.094", "O 0.760 0.575 1.958", "H -1.678 -1.491 0.571", "H 0.384 -2.373 -0.504", "H -1.779 -2.363 -1.763", "H 2.601 0.039 -2.690", "H 1.217 1.203 -4.422", "H 2.158 2.479 -2.489", "H 0.331 -2.294 3.238", "H 0.810 -0.394 2.222", "H 0.777 -2.499 1.781", "H -2.392 0.863 2.221", "H -1.740 1.751 1.142", "H -0.180 0.885 2.127", "H 0.848 0.594 0.749"], "the products' complex": ["F -0.679 -1.567 -2.250", "Si -0.556 -0.838 -0.778", "Ge 1.772 -0.338 -0.538", "Ge -1.771 -2.252 0.721", "H 0.997 -3.823 -0.754", "F -1.412 0.525 -1.103", "O -0.555 3.238 -1.401", "O 0.290 3.087 1.219", "O -0.519 0.482 1.562", "H 2.289 -0.901 0.797", "H 1.992 1.185 -0.565", "H 2.573 -0.979 -1.691", "H -2.156 -3.570 0.019", "H -0.900 -2.578 1.947", "H -3.054 -1.540 1.188", "H -0.865 2.318 -1.476", "H 0.060 0.078 2.225", "H 0.161 3.312 -2.050", "H 1.258 3.135 1.248", "H 0.058 3.214 0.267", "H -0.195 1.414 1.472", "H 1.213 -3.603 -0.059"]}, "run_times": ["search by a learned potential (OrbMol-v2) plus a model of solvation, 4 runs (11 to 22 atoms): 18 to 1,260 s each on 16 vCPUs (AMD EPYC, Intel Xeon).", "convergence of saddles, with the descents to their ends, by B3LYP-D4 in C-PCM water, in PySCF, 3 runs (22 atoms): 523 to 590 s each on 8 vCPUs (AMD EPYC, Intel Xeon).", "relaxation of the lowest candidates by B3LYP-D4 in C-PCM water, in PySCF, 3 runs (22 atoms): 336 to 357 s each on 8 vCPUs (AMD EPYC, Intel Xeon).", "vibrations by B3LYP-D4 in C-PCM water, in PySCF, 5 runs (22 atoms): 466 to 696 s each on 16 vCPUs (AMD EPYC, Intel Xeon).", "relaxation of the lowest candidates by B3LYP-D4 in C-PCM water, in PySCF, 5 runs (2 to 11 atoms): 12 to 117 s each on 4 vCPUs (AMD EPYC).", "vibrations by B3LYP-D4 in C-PCM water, in PySCF, 5 runs (2 to 11 atoms): 4 to 388 s each on 4 vCPUs (AMD EPYC).", "search by a learned potential (OrbMol-v2) plus a model of solvation, 2 runs (2 atoms): 11 to 13 s each on 4 vCPUs (AMD EPYC).", "def2-TZVPD single points in PySCF, in four functionals in SMD water, and in ωB97M-V also in C-PCM and a vacuum, 10 runs (2 to 22 atoms): 5 to 596 s each on 4 vCPUs (AMD EPYC)."]}